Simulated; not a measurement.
{"formula": "Rh2Ir", "space_group": "Immm", "property": "Mössbauer parameters", "of": {"nucleus": "193Ir"}, "method": {"name": "r²SCAN", "program": "dft", "known_error": "These runs use's own PAW data, which differ from the ground state's."}, "notes": ["Spin–orbit coupling is left out, which can move the gradients at and beside Ir. In our tests it moved some heavy elements' by next to nothing, and Bi's in Bi₂Se₃ by over half."], "values": {"sites": {"Ir": {"isomer_shift_mm_per_s": 0.62, "quadrupole_splitting_mm_per_s": -0.51, "Vzz_1e21_V_per_m2": -3.27, "asymmetry": 0.21, "Vzz_axis": "along a (towards a neighbouring Ir)"}}}, "structure": {"cell": {"a": 2.697, "b": 3.817, "c": 8.08}, "sites": [["Rh", "4i", 0, 0, 0.3351], ["Ir", "2a", 0, 0, 0]], "relaxed_in": "r²SCAN", "starting_structure": "a calculated one from the Alexandria database"}, "ground_state": {"method": "r²SCAN", "program": "dft", "energy_above_hull_meV_per_atom": 0, "magnetic_order": "none"}, "notes_on_the_results": {"notes": ["The parameters are for atoms at rest. Velocities are for the γ ray of 73 keV. The splitting has the sign of eQVzz, for the ground level's tabulated quadrupole moment Q of +751 mb (Stone, IAEA, INDC(NDS)-0833, 2021).", "By Löwdin's projections in the DFT code, Ir's d orbitals hold 7.81 electrons, and dxy + dx²−y² − (dxz + dyz)/2 − dz² is +0.01, with z along the axis of Vzz. These counts move charge from anions to cations, so they compare only between sites with like neighbours, and to about 0.03 electron. A positive imbalance makes Vzz more positive, but uneven p orbitals, which aren't counted, often outweigh it.", "The isomer shift is against Ir metal, from the density at the nucleus by a straight line that is fitted to the measured shifts of 7 sites. So few sites make the known error itself unsure, and five of them are complex ions, which we calculated in salts of our own choice."]}, "run_times": {"this_property": ["r²SCAN single point with electric field gradients (3 atoms, 24,000 k-points): 1.7 min on 4 vCPUs (Intel Xeon).", "r²SCAN single point with electric field gradients on a coarser k-mesh as a check (3 atoms, 9,000 k-points): 44 s on 4 vCPUs (Intel Xeon).", "r²SCAN single point (3 atoms, 5,488 k-points): 46 s on 4 vCPUs (Intel Xeon).", "Together these used 13 vCPU-minutes."]}}